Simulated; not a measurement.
{"formula": "InOBr", "space_group": "Pmmn", "property": "Seebeck coefficient against doping and temperature", "of": {"carriers": "electrons"}, "method": {"name": "Boltzmann equation at a constant relaxation time, on r²SCAN's bands with spin–orbit coupling and without rVV10", "program": "The DFT code and BoltzTraP2 26.3.1", "known_error": "In our only tests with gaps over 1 eV in r²SCAN, on three oxides and TiCoSb, whose gaps reach 2.2 eV, it fell short of all 14 measured coefficients, typically by a third. Our checks add no k-points between the lines that a note describes, so a value can occasionally be off by several times what they show, above all where many bands cross near an edge, as in a supercell."}, "notes": ["Each mass is that of one parabolic band with as many electrons and the same conductivity or Seebeck coefficient.", "The values without an axis are for grains of all orientations side by side.", "While one sign of carrier conducts, the coefficient depends on how the relaxation time changes with energy, and not on its length. The second set of values has scattering in proportion to the density of states, which in doped crystals missed measurements by more, nearly always falling short, and sometimes had the wrong sign.", "The highest power factor is sought among the dopings of 10¹⁷ to 10²¹ per cm³ that give the coefficient the carriers' own sign, and leave the Fermi level within 0.5 eV of the gap.", "Doping only moves the Fermi level in the static crystal's bands, which is crude at 10²¹ per cm³. Phonon drag and polarons are left out, and whether the crystal can be so doped or so heated isn't calculated.", "The remaining notes are on the crystal's structure and ground state.", "The gap in r²SCAN+rVV10 is typically 20 to 30% too narrow, by our tests."], "caution": "Some of these results are doubtful; see the notes after them.", "values": {"net_doping_per_cm3": [1e+18, 1e+19, 1e+20, 1e+21], "seebeck_coefficient_microvolt_per_K": {"300 K": [-334, -152, -42, null], "600 K": [-425, -233, -82, null], "900 K": [-479, -284, -116, null]}, "seebeck_coefficient_with_scattering_by_density_of_states_microvolt_per_K": {"300 K": [-288, -113, -21, null], "600 K": [-374, -185, -45, null], "900 K": [-425, -231, -69, null]}, "seebeck_coefficient_by_axis_microvolt_per_K": {"a": {"300 K": [-334, -152, -42, null], "600 K": [-425, -233, -82, null], "900 K": [-480, -285, -117, null]}, "b": {"300 K": [-335, -153, -44, null], "600 K": [-427, -235, -85, null], "900 K": [-483, -288, -121, null]}, "c": {"300 K": [-333, -151, -40, null], "600 K": [-422, -230, -78, null], "900 K": [-475, -280, -108, null]}}, "conductivity_over_relaxation_time_1e18_per_ohm_m_s": {"300 K": [0.095, 0.93, 8.2, null], "600 K": [0.091, 0.89, 8.0, null], "900 K": [0.086, 0.85, 7.7, null]}, "conductivity_over_relaxation_time_by_axis_1e18_per_ohm_m_s": {"a": {"300 K": [0.11, 1.1, 9.5, null], "600 K": [0.11, 1.0, 9.3, null], "900 K": [0.1, 0.99, 9.0, null]}, "b": {"300 K": [0.088, 0.86, 7.8, null], "600 K": [0.084, 0.83, 7.7, null], "900 K": [0.081, 0.8, 7.5, null]}, "c": {"300 K": [0.088, 0.86, 7.2, null], "600 K": [0.082, 0.81, 7.0, null], "900 K": [0.077, 0.76, 6.7, null]}}, "fermi_level_above_the_conduction_band_bottom_eV": {"300 K": [-0.03, 0.05, 0.25, null], "600 K": [-0.12, 0.01, 0.24, null], "900 K": [-0.24, -0.05, 0.22, null]}, "conductivity_mass_in_electron_masses": {"300 K": [0.3, 0.3, 0.34, null], "600 K": [0.31, 0.32, 0.35, null], "900 K": [0.33, 0.33, 0.37, null]}, "seebeck_mass_in_electron_masses": {"300 K": [0.29, 0.29, 0.3, null], "600 K": [0.29, 0.29, 0.31, null], "900 K": [0.3, 0.3, 0.31, null]}, "highest_power_factor_over_relaxation_time_1e10_W_per_m_K2_s": {"300 K": 2.2, "600 K": 6.0, "900 K": 11}, "doping_at_that_power_factor_per_cm3": {"300 K": 1e+19, "600 K": 4e+19, "900 K": 7e+19}, "seebeck_coefficient_at_that_power_factor_microvolt_per_K": {"300 K": -132, "600 K": -137, "900 K": -140}, "gap_of_these_bands_eV": 2.62}, "structure": {"origin_choice": 2, "cell": {"a": 3.632, "b": 4.054, "c": 8.655}, "sites": [["In", "2a", 0.25, 0.25, 0.1145], ["O", "2b", 0.25, 0.75, 0.0379], ["Br", "2b", 0.25, 0.75, 0.66]], "relaxed_in": "r²SCAN+rVV10", "starting_structure": "a calculated one from the Materials Project"}, "ground_state": {"method": "r²SCAN+rVV10", "program": "dft", "energy_above_hull_meV_per_atom": 0, "magnetic_order": "none"}, "notes_on_the_results": {"notes": ["The bands have a gap of 2.62 eV, against a gap of 2.73 eV without spin–orbit coupling.", "Within 0.3 eV of their bottom, the conduction bands have minima at Γ (one valley).", "The sums count the calculated bands' states within 1.2 eV of the band edges, with BoltzTraP2's limit on the Fermi function's argument (fd._FD_XMAX) set to 60. For the second set, our script finds the mean squared velocity at each energy in bins of 0.005 meV, on up to eight randomly shifted k-meshes.", "BoltzTraP2 interpolated the bands from 633 k-points that symmetry leaves distinct, and misses further points near the edges by about 1 meV. The crystal's lattice planes lie up to 8.7 Å apart, so each k-point near a band edge was put on a line of 12 across the zone, at right angles to those planes. As a check, the sums were repeated with lines of half as many, and with a Fourier series that is smoother from one line to the next, each time with other random shifts. That changes the given tables of Seebeck coefficients and conductivities by 1% or less, with a coefficient's size taken as at least 86 μV/K and at most 500.", "A null Seebeck coefficient at one doping is where the Fermi level would lie over 0.5 eV beyond the gap, which wasn't calculated."]}, "run_times": {"this_property": ["r²SCAN single point, 2 runs (6 atoms): 4 s (80 k-points) and 9 s (294 k-points) on 4 vCPUs (AMD EPYC).", "r²SCAN single point with band energies, 2 runs (6 atoms, 80 k-points): 7 s (bands at 19 k-points) and 8 s (bands at 101 k-points) on 4 vCPUs (AMD EPYC).", "r²SCAN+SOC single point with band energies, 3 runs (6 atoms, 80 k-points): from 7 s (bands at 69 k-points) to 12 s (bands at 156 k-points) on 16 vCPUs (AMD EPYC), summing to 27 s.", "r²SCAN+SOC single point with band energies, 2 runs (6 atoms, 80 k-points, bands at 193 k-points): 72 to 97 s each on 4 vCPUs (Intel Xeon).", "BoltzTraP2, band interpolation and Boltzmann transport, 3 runs (6 atoms, 8 bands): from 11 s (398 irreducible k-points) to 18 s (633 irreducible k-points) on 4 vCPUs (AMD EPYC), summing to 40 s.", "BoltzTraP2, band interpolation and search for valleys (6 atoms, 8 bands, 253 irreducible k-points): 3 s on 4 vCPUs (Intel Xeon).", "Together these used 23 vCPU-minutes."]}}